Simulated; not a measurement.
{"formula": "C12H8N4O14Pr2", "space_group": "C2/c", "property": "band gap", "method": {"name": "HSE06, without phonons or spin–orbit coupling", "program": "our DFT code", "known_error": "In our tests on crystals other than halides to which it gave 4 to 6 eV, HSE06 missed 14 measured band gaps by 0.4 eV on average, nearly always too narrow, and 28 edges of absorption by as much, either way."}, "notes": ["Real 4f levels can lie within the gap, and absorb light below it.", "Coordinates of k are in the reciprocal axes of the conventional cell.", "The remaining notes are on the crystal's structure and ground state.", "Pr is calculated as trivalent, with its 4f electrons held in the core, so their moment and levels are left out. Its PAW file is pslibrary's, regenerated with an added f projector that was set by agreement with VASP.", "Pr's filled 4f level can really lie above the anions' bands, and narrow the gap greatly. Pr₂O₃'s measured optical gap is 3.9 eV (quoted by Boust et al., arXiv:2110.00400), while in our test HSE06 gave 5.3 with Pr's 4f shell frozen."], "values": {"band_gap_eV": 4.54, "gap_type": "direct", "valence_top_at": "zone-boundary point k = (1, 0, 0)", "conduction_bottom_at": "zone-boundary point k = (1, 0, 0)", "least_direct_gap_eV": 4.54}, "structure": {"cell": {"a": 21.189, "b": 6.823, "c": 13.26, "beta": 103.52}, "sites": [["Pr", "8f", 0.1497, 0.0681, 0.1184], ["C", "8f", 0.0035, 0.0729, 0.9564], ["C", "8f", 0.0899, 0.47, 0.2669], ["C", "8f", 0.133, 0.3845, 0.4284], ["C", "8f", 0.1388, 0.2331, 0.3612], ["C", "8f", 0.1575, 0.4212, 0.5408], ["C", "8f", 0.1699, 0.038, 0.3784], ["O", "8f", 0.046, 0.1098, 0.613], ["O", "8f", 0.0594, 0.1424, 0.9639], ["O", "8f", 0.1587, 0.4037, 0.0699], ["O", "8f", 0.1705, 0.0585, 0.7966], ["O", "8f", 0.1761, 0.2803, 0.6021], ["O", "8f", 0.1936, 0.026, 0.9673], ["O", "8f", 0.2348, 0.3899, 0.8026], ["N", "8f", 0.1014, 0.469, 0.8658], ["N", "8f", 0.112, 0.29, 0.2609], ["H", "8f", 0.0666, 0.4382, 0.7025], ["H", "8f", 0.0877, 0.3378, 0.8923], ["H", "8f", 0.2179, 0.3937, 0.7273], ["H", "8f", 0.2128, 0.2717, 0.8207]], "relaxed_in": "r²SCAN+rVV10", "starting_structure": "a measured one from the Crystallography Open Database"}, "ground_state": {"method": "r²SCAN+rVV10", "program": "our DFT code", "energy_above_hull_meV_per_atom": 118, "band_gap_eV": 3.67, "magnetic_order_without_4f_moments": "none"}, "run_times": {"this_property": ["Our DFT code, HSE06 single point with band energies (80 atoms, 9 k-points, bands at 5 k-points): 9.9 min on 32 vCPUs (AMD EPYC)."]}}